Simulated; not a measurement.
{"series": "Knocking S, kicked with any ligands of its own, off zinc-blende ZnS, along the normal", "what_changes": "the face and its ending, and with them the slab", "about": "These values are gathered from the members' own records, and the series may have further members that aren't given here. A pair of members is compared in the methods that have both. The methods disagree on it if two put it in opposite orders, each by more than any stated margin, and it's otherwise too close to tell if one is within that margin. Signs are counted likewise. A percentage is null where the mean size is within the margin. Agreement between methods doesn't show that they're right.", "quantities": [{"quantity": "the least kick that takes it off, in eV", "methods_and_checks": ["Molecular dynamics in r²SCAN in VASP, on few k-points, with each threshold found to within 3%. Where surfaces are compared, each has one site, chosen for its few bonds to the host, and beside a foreign atom if any is. It needn't be the easiest site. A group's atoms all get the same velocity, and the threshold for a recoil of just one of them could be quite different. A sample was searched again in other functionals. Three thresholds in r²SCAN were checked against electron-beam damage. A threshold's largest part is the energy to free an atom, which was checked by 24 elements' cohesive energies, without zero-point or spin–orbit terms. In r²SCAN those are a mean of 0.36 eV (6%) off, and the differences between elements 0.51 eV (25%), of which 94% have the right sign. The three thresholds meet the marks that were set beforehand, and those differences miss theirs, of 20%. Neither check has a surface of this sort, so it's unchecked."], "members": [{"member": "bare zinc-blende ZnS(110): S from atom 54, with 3 bonds to Zn", "r²SCAN": 7.62}, {"member": "zinc-blende ZnS(110), with one H₂S for each top Zn, a third of them split into SH and H: H₂S from atom 70, with 1 bond to Zn", "r²SCAN": 0.829}]}, {"quantity": "the frozen removal energy, in eV", "methods_and_checks": ["In VASP, on few k-points. The energy to take the kicked atoms far away with every atom frozen, theirs and the slab's, as single points on the r²SCAN structure. The slab and the free atoms are each neutral, and each the lowest that a few starting spins led to. The other methods start from r²SCAN's electronic states, and only rVV10 has long-range dispersion. Nothing relaxes, so it's more than a desorption energy. It can't be measured."], "members": [{"member": "bare zinc-blende ZnS(110): S from atom 54, with 3 bonds to Zn", "r²SCAN": 6.72, "r²SCAN+rVV10": 6.87, "PBEsol": 6.88, "RPBE": 5.89, "HSE06": 6.51}, {"member": "zinc-blende ZnS(110), with one H₂S for each top Zn, a third of them split into SH and H: H₂S from atom 70, with 1 bond to Zn", "r²SCAN": 0.94, "r²SCAN+rVV10": 1.14, "PBEsol": 1.02, "RPBE": 0.37, "HSE06": 0.75}], "agreement": {"margin": 0.1, "all methods": {"on_each_member's_sign": {"agree": 2, "disagree": 0}, "on_each_pair's_order": {"agree": 1, "disagree": 0}}, "r²SCAN+rVV10 against r²SCAN": {"on_each_member's_sign": {"agree": 2, "disagree": 0}, "on_each_pair's_order": {"agree": 1, "disagree": 0}, "mean_difference": 0.175, "mean_absolute_difference_as_percent_of_the_mean_size": 4.6, "mean_absolute_difference_in_changes_between_members_as_percent_of_their_mean_size": 0.9}, "PBEsol against r²SCAN": {"on_each_member's_sign": {"agree": 2, "disagree": 0}, "on_each_pair's_order": {"agree": 1, "disagree": 0}, "mean_difference": 0.12, "mean_absolute_difference_as_percent_of_the_mean_size": 3.1, "mean_absolute_difference_in_changes_between_members_as_percent_of_their_mean_size": 1.4}, "RPBE against r²SCAN": {"on_each_member's_sign": {"agree": 2, "disagree": 0}, "on_each_pair's_order": {"agree": 1, "disagree": 0}, "mean_difference": -0.7, "mean_absolute_difference_as_percent_of_the_mean_size": 18.3, "mean_absolute_difference_in_changes_between_members_as_percent_of_their_mean_size": 4.5}, "HSE06 against r²SCAN": {"on_each_member's_sign": {"agree": 2, "disagree": 0}, "on_each_pair's_order": {"agree": 1, "disagree": 0}, "mean_difference": -0.2, "mean_absolute_difference_as_percent_of_the_mean_size": 5.2, "mean_absolute_difference_in_changes_between_members_as_percent_of_their_mean_size": 0.3}}}]}